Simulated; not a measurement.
{"formula": "BaWO4", "space_group": "I4_1/a", "property": "the elastic constants, and the bulk, shear and Young's moduli", "method": {"name": "small strains, starting from the crystal as relaxed in vdW-DF-cx", "program": "VASP 6.6.1", "run_in": "vdW-DF-cx", "as_run": ["VASP strained the relaxed crystal, in vdW-DF-cx."], "in_general": "The cell is strained slightly along each independent direction, its atoms are relaxed, and the elastic constants are read from the stresses, in the ground state's own method and magnetic order. The moduli are Hill's means for a dense polycrystal at 0 K. They say how a perfect crystal gives at first, and nothing of when it yields or breaks. Our DFT code, VASP or ABINIT gives the forces and stresses, and our own scripts fit the constants to them. Outside our DFT code they also relax the atoms, and they correct VASP's stress for its cutoff."}, "notes": ["VASP strained the relaxed crystal, in vdW-DF-cx."], "values": {"bulk_modulus_in_GPa": 62, "shear_modulus_in_GPa": 26, "Young's_modulus_in_GPa": 68}, "structure": {"origin_choice": 2, "cell": {"a": 5.615, "c": 12.618}, "sites": [["Ba", "4a", 0, 0.25, 0.125], ["W", "4b", 0, 0.25, 0.625], ["O", "16f", 0.1278, 0.018, 0.7044]], "relaxed_in": "vdW-DF-cx", "starting_structure": "a calculated one from the Materials Project"}, "notes_on_the_results": {"notes": ["Elastic constants in GPa (atoms relaxed under strains of about 1%, x along a and y in the plane of a and b): C₁₁ = 97.5, C₁₂ = 57.6, C₁₃ = 43.0, C₃₃ = 82.9, C₄₄ = 27.8, C₆₆ = 36.7, C₁₆ = −11.6.", "A polycrystal, by Hill's mean: bulk modulus 62.2 GPa, shear modulus 25.7 GPa, Young's modulus 67.8 GPa, Poisson's ratio 0.32."]}, "run_times": {"this_calculation": ["The learned potential PET-OMat, finite-difference Hessian to precondition DFT's relaxation, 5 runs (12 atoms): 10 to 13 s each on 4 vCPUs (AMD EPYC), summing to 54 s.", "VASP, vdW-DF-cx relaxation in a fixed cell for the elastic constants, 5 runs (12 atoms, 5×5×5 k-mesh): from 1.9 min (2 steps) to 20 min (6 steps) on 16 vCPUs, summing to 45 min.", "Together these used 12 vCPU-hours."]}}